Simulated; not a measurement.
{"formula": "Rb6AlSb3", "space_group": "P2_1/m", "property": "band gap's change with temperature", "method": {"name": "the non-adiabatic theory of Allen, Heine and Cardona, with r²SCAN's electrons and harmonic phonons from displaced atoms in a supercell, and a learned potential's thermal expansion", "program": "VASP 6.6.1, with our DFT code for the Born charges, the electronic permittivity and the expansion's effect on the gap; UPET 0.3.1 for the learned potentials; phonopy 4.13.0 to test the phonons; and our own scripts for the force constants, the longest polar waves, Fröhlich's estimate and the expansion", "known_error": "In our tests on tetrahedral group IV, III–V and II–VI semiconductors, 12 slopes near 300 K were typically 12% off measurement, mostly too gentle, and 15 zero-point shifts 40% off (most against the values in Miglio et al., arXiv:2011.12765), mostly too large in size, but other crystals may err far more: in LiH the method missed nearly all of the gap's measured fall from 0 to 300 K."}, "notes": ["Each shift, and each change of the cell, is from the static crystal, whose atoms are at rest. A band edge's shift is positive upward in energy. The edges' wave vectors are the ground state's, and a real or warm crystal may order its valleys otherwise. Excitons, spin–orbit coupling and the phonons' anharmonicity are left out.", "The thermal expansion is by the quasi-harmonic approximation to first order, in the learned potential PET-OMAD, on a structure that the potential relaxed and DFT didn't. Its strains are put on the cell that is given, and DFT gives their effect on the gap.", "Such potentials' expansions are typically 10 to 20% off measurement, and sometimes far more, and they often err on which axis expands more.", "The phonons were calculated in one supercell, of 40 atoms and with one wave vector for its electrons, and interpolated to a mesh of 8×12×6, with a correction for longer polar waves.", "A broadening of the levels by 20 meV leaves the polar phonons' part of the slope unsure by about 20%, and usually too steep.", "With Sb, spin–orbit coupling can change an edge and its shift.", "The vibrations are calculated without rVV10, in the cell that was relaxed with it.", "Fröhlich's binding, αħω, is what the field of the polar phonons alone would give a carrier at its band edge, and is only for comparison. Its mass is the square of the mean of √m over directions and over the edge's bands, a polar phonon's energy from the edge.", "A band edge's k is in the reciprocal vectors of the cell that is given.", "The remaining notes are on the crystal's structure and ground state.", "Without spin–orbit coupling, a narrow gap in r²SCAN+rVV10 of a compound of Sb, Te, Hg or Tl can be too wide as well as too narrow."], "caution": "Some of these results are doubtful; see the notes after them.", "values": {"slope_at_300_K_meV_per_K": -3.13, "zero_point_shift_meV": -205, "shift_at_300_K_meV": -1015, "change_from_0_to_300_K_meV": -810, "band_gap_at_300_K_in_r²SCAN+rVV10_eV": null, "by_vibrations_at_a_fixed_lattice": {"slope_at_300_K_meV_per_K": -2.91, "zero_point_shift_meV": -194, "shift_at_300_K_meV": -941}, "by_thermal_expansion": {"slope_at_300_K_meV_per_K": -0.22, "zero_point_shift_meV": -12, "shift_at_300_K_meV": -74}, "valence_edge_at_a_fixed_lattice": {"at": "the zone-boundary point k = (0.5, 0, 0)", "slope_at_300_K_meV_per_K": 0.75, "zero_point_shift_meV": 61, "shift_at_300_K_meV": 254}, "conduction_edge_at_a_fixed_lattice": {"at": "Γ", "slope_at_300_K_meV_per_K": -2.16, "zero_point_shift_meV": -133, "shift_at_300_K_meV": -687}, "frohlich_coupling": {"hole": 3.1, "electron": 1.2}, "frohlich_binding_meV": {"hole": 38, "electron": 15}, "frohlich_mass_m_e": {"hole": 1.5, "electron": 0.24}, "mean_electronic_permittivity": 6.1, "mean_static_permittivity": 10.9, "mean_polar_phonon_meV": 12, "mean_phonon_meV": 11, "rms_displacement_along_one_axis_pm": {"Al": {"0 K": 5.8, "300 K": 13.5}, "Rb": {"0 K": 5.9, "300 K": 18.3}, "Sb": {"0 K": 4.8, "300 K": 15.2}}, "volume_change_in_a_learned_potential_percent": {"0 K": 0.65, "300 K": 4.39}, "axes_change_at_300_K_in_a_learned_potential_percent": {"a": 1.19, "b": 1.32, "c": 1.86}}, "structure": {"cell": {"a": 10.561, "b": 6.207, "c": 12.325, "beta": 100.74}, "sites": [["Rb", "2e", 0.0408, 0.25, 0.0765], ["Rb", "2e", 0.0518, 0.25, 0.4517], ["Rb", "2e", 0.3669, 0.25, 0.9799], ["Rb", "2e", 0.3802, 0.25, 0.328], ["Rb", "2e", 0.4049, 0.25, 0.6334], ["Rb", "2e", 0.7467, 0.25, 0.216], ["Al", "2e", 0.8232, 0.25, 0.7196], ["Sb", "2e", 0.0737, 0.25, 0.7711], ["Sb", "2e", 0.6796, 0.25, 0.8765], ["Sb", "2e", 0.7114, 0.25, 0.5117]], "relaxed_in": "r²SCAN+rVV10", "starting_structure": "a measured one from the Crystallography Open Database"}, "ground_state": {"method": "r²SCAN+rVV10", "program": "our DFT code", "energy_above_hull_meV_per_atom": 0, "band_gap_eV": 0.73, "band_gap_with_spin_orbit_eV": 0.7, "magnetic_order": "none"}, "notes_on_the_results": {"notes": ["The slope is steeper than 3 meV/K, far beyond any that we have tested, so it's doubtful.", "By 300 K the gap moves by over half of itself, which is too much for a theory of second order.", "A second learned potential, PET-MAD, gives its own expansion, likewise of a structure that it relaxed, which moves the gap by −8 meV at 0 K and −43 meV at 300 K, with a slope of −0.135 meV/K.", "Halving that mesh moves the shifts at 0 and 300 K by 36 and 15 meV, and the slope by 0.19 meV/K.", "Rb moves so far that anharmonicity, which is left out, probably matters at 300 K.", "In VASP's runs for the vibrations, the gap between the wave vectors of the ground state's edges is 0.77 eV before any shift.", "The shift is larger than the gap, so no gap at 300 K is given."]}, "run_times": {"this_property": ["Our DFT code, r²SCAN single point (20 atoms, 32 k-points): 82 s on 4 vCPUs (Intel Xeon).", "Our DFT code, r²SCAN DFPT permittivity and Born charges with their ground state (20 atoms, 32 k-points, further k-points of its own for the field's response): 2.7 min on 16 vCPUs (AMD EPYC).", "The learned potential PET-OMAD, relaxation, and quasi-harmonic phonons in supercells (20-atom unit cell): 82 s on 16 vCPUs (AMD EPYC).", "Our DFT code, r²SCAN+rVV10 single point, 7 runs (20 atoms, 48 k-points): 8 to 20 s each on 16 vCPUs, summing to 1.7 min.", "Our DFT code, r²SCAN+rVV10 single point with band energies, 7 runs (20 atoms, 32 k-points, bands at 40 k-points): 11 to 25 s each on 16 vCPUs, summing to 2.1 min.", "The learned potential PET-MAD, relaxation, and quasi-harmonic phonons in supercells (20-atom unit cell): 2.2 min on 16 vCPUs (AMD EPYC)."]}}